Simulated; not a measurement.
{"property": "how strain changes a hop's barrier", "host": "β-Si3N4", "formula": "Si3N4", "defect": "an interstitial S", "symbol": "S_i", "method": "Plane-wave PAW DFT, in a supercell of 168 sites with one k-point away from Γ, Gaussian smearing of 0.01 eV and no symmetry, at 0 K and without vibrations, dispersion or spin–orbit coupling. The starts are the lowest form and the highest saddle of the lowest path for long-range travel that a search with elastic bands had found in r²SCAN, without strain and with an older build. r²SCAN relaxed the atoms to 0.005 eV/Å without strain, and to 0.01 at each strain of the series. The saddle, to twice those forces, came from a minimum-mode search that tested its curvature and order once but not its ends, and was mostly followed by relaxations across that mode and our own Newton steps along it. HSE06 and PBEsol each moved the atoms again, without strain. Each method has its own lattice and elastic constants, and its cutoff's middle is 570 eV in r²SCAN, 510 eV in HSE06 and 510 eV in PBEsol. Each relaxed cell was searched for lower electronic states. A strained one starts from the unstrained structure and magnetic order, so another form may come lower under strain. Dipoles come from the stress less the perfect supercell's, averaged over the defect's own symmetry.", "known_error": "This kind missed its check against measurements. The main methods missed five measured migration volumes, all small, by 93% of their mean size on average. Only one was in a host with a gap, germanium, where r²SCAN has the right sign but over twice the size. No saddle's anisotropy was checked. A migration volume can depend on the supercell's size, mostly in oxides and Ge. In r²SCAN a larger supercell changed 13 of 77 migration volumes by over 10% and 0.5 Å³, with a median of 19% among those. Ten of them were among the 32 in oxides, and two among the five in Ge.", "definitions": "Strain and stress are positive in tension. The conventional cell's a lies along x and its b in the plane of x and y, and tensors are listed as xx, yy, zz, yz, xz and xy. The elastic dipole is minus the formation energy's slope in the strain, with the atoms' chemical potentials fixed. The relaxation volume is that energy's slope in the pressure, where 1 Å³ is 6.24 meV/GPa. It's the crystal's change of volume at a fixed number of sites. An atom's listed neighbours are only its nearest, and may leave out bonds that are over about a tenth longer. The barrier is the saddle's energy over the lowest form's, which needn't lie beside it, and leaves out the defect's formation. The migration dipole is the saddle's less the mean over the lowest form's orientations, and a positive migration volume means that pressure raises the barrier. Under biaxial strain the crystal is a film on the named plane with a free face, and under uniaxial stress a bar along the named direction with free sides, both by linear elasticity. Slopes are for the printed orientation under each equivalent plane or direction. The series takes at each sign the one that lowers the energy most, as if the defect could turn, and does so for the form and the saddle separately, so it gives the easiest copy of this hop, which needn't be enough for long-range travel. The barrier's slopes hold only while a strain splits the lowest form's orientations by less than kT.", "notes": ["This charge needn't be the stable one at a given Fermi level.", "Without strain, one such path runs only along one line, or any equivalent one, and the search found none as low that spreads further."], "host_crystal": {"space_group": "P6_3/m", "a_b_c_Å": {"r²SCAN": [7.605, 7.605, 2.906], "HSE06": [7.598, 7.598, 2.903], "PBEsol": [7.624, 7.624, 2.91]}, "volume_per_atom_Å3": {"r²SCAN": 10.4, "HSE06": 10.36, "PBEsol": 10.46}, "bulk_modulus_GPa": {"r²SCAN": 254, "HSE06": 257, "PBEsol": 241}, "elastic_constants_in_r²SCAN_GPa": {"C11": 436, "C12": 197, "C13": 113, "C33": 569, "C44": 109, "C66": 120}, "band_gap_eV": {"r²SCAN": 4.99, "HSE06": 5.78, "PBEsol": 4.18}, "gap_under_pressure_meV_per_GPa": {"r²SCAN": 14.4, "HSE06": 13.8, "PBEsol": 13.3}}, "lowest_form": {"charge": 0, "net_spin_μB": 0, "structure_in_r²SCAN": {"point_group_within_0.1_Å": "m", "in_words": "One S lies between the sites, with 1 N at 1.85 Å.", "nearest_atoms_Å": ["S 0.00 0.00 0.00", "N -0.90 1.62 0.00"]}, "Bader_charges_and_volumes_in_r²SCAN": "S -0.37 e and 19.6 Å³; the perfect host's N -2.41 e and 15.9 Å³; the perfect host's Si +3.22 e and 3.1 Å³", "elastic_dipole_eV": {"r²SCAN": [9.4, 7.3, 5.9, 0.0, 0.0, -0.6], "HSE06": [9.1, 6.6, 5.8, 0.0, 0.0, -0.7], "PBEsol": [7.4, 5.8, 5.6, 0.0, 0.0, -0.8]}, "relaxation_volume_Å3": {"r²SCAN": 4.8, "HSE06": 4.5, "PBEsol": 4.2}}, "saddle": {"charge": 0, "net_spin_μB": 0, "structure_in_r²SCAN": {"point_group_within_0.1_Å": "-1", "in_words": "One S lies between the sites, with 2 N at 2.32 Å and 4 N at 2.75 to 2.76 Å.", "nearest_atoms_Å": ["S 0.00 0.00 0.00", "N 2.21 -0.19 -0.66", "N -2.21 0.19 0.66", "N 1.13 -2.39 0.76", "N -1.13 2.39 -0.76", "N 1.49 2.20 0.75", "N -1.48 -2.20 -0.75"]}, "Bader_charges_and_volumes_in_r²SCAN": "S -0.39 e and 19.7 Å³", "elastic_dipole_eV": {"r²SCAN": [1.0, 11.9, 2.5, -2.6, 4.1, 5.5], "HSE06": [-0.2, 11.2, 2.2, -2.7, 4.1, 6.0], "PBEsol": [-0.5, 9.0, 2.6, -2.5, 3.8, 5.5]}, "relaxation_volume_Å3": {"r²SCAN": 3.3, "HSE06": 2.8, "PBEsol": 2.5}}, "hop": {"largest_moves_between_its_ends": "S by (-0.7, 0.4, 1.4) Å", "barrier_eV": {"r²SCAN": 0.81, "HSE06": 0.86, "PBEsol": 0.7}, "migration_dipole_eV": {"r²SCAN": [-7.3, 3.5, -3.4, -2.6, 4.1, 5.5], "HSE06": [-8.1, 3.4, -3.5, -2.7, 4.1, 6.0], "PBEsol": [-7.1, 2.4, -3.0, -2.5, 3.8, 5.5]}, "migration_volume_Å3": {"r²SCAN": -1.5, "HSE06": -1.7, "PBEsol": -1.7}, "slopes_of_the_barrier": {"meV_per_%_of_biaxial_strain": {"(0 0 1)": {"r²SCAN": 25, "HSE06": 33, "PBEsol": 35}}, "meV_per_%_of_strain_under_uniaxial_stress": {"[1 0 0]": {"r²SCAN": 84, "HSE06": 91, "PBEsol": 78}, "[1 1 0]": {"r²SCAN": -99, "HSE06": -105, "PBEsol": -92}, "[0 1 0]": {"r²SCAN": 36, "HSE06": 42, "PBEsol": 44}}}, "classical_rates_with_an_assumed_prefactor_of_1e13_per_s": {"at_400_°C": {"log10_of_hops_per_s": {"r²SCAN": 6.9, "HSE06": 6.5, "PBEsol": 7.8}, "factor_at_1_GPa_of_pressure": {"r²SCAN": 1.2, "HSE06": 1.2, "PBEsol": 1.2}, "range_of_the_methods_in_decades": 1.2}, "at_1000_°C": {"log10_of_hops_per_s": {"r²SCAN": 9.8, "HSE06": 9.6, "PBEsol": 10.2}, "factor_at_1_GPa_of_pressure": {"r²SCAN": 1.1, "HSE06": 1.1, "PBEsol": 1.1}, "range_of_the_methods_in_decades": 0.6}}}, "agreement_of_the_methods": "Each of the defect's volumes and slopes has 3 methods. Of the 7 that aren't close to zero, they agree on every sign, and their range is a median 14% of the largest size.", "series_in_r²SCAN": {"hydrostatic_pressure": {"volume_change_%": [-1.5, 0.0, 1.5], "pressure_GPa": [3.93, 0.0, -3.69], "lowest_form": {"change_in_formation_energy_meV": [115, 0, -114], "mean_distance_from_S_to_its_1_nearest_N_Å": [1.852, 1.854, 1.856]}, "saddle": {"change_in_formation_energy_meV": [79, 0, -78], "mean_distance_from_S_to_its_2_nearest_N_Å": [2.305, 2.318, 2.331]}, "barrier_eV": [0.779, 0.814, 0.85]}, "biaxial_strain_on_(0 0 1)": {"strain_%": [-2.0, -1.0, 0.0, 1.0, 2.0], "stress_GPa": [-12.22, -6.0, 0.0, 5.76, 11.26], "volume_change_per_unit_strain": 1.6, "lowest_form": {"change_in_formation_energy_meV": [308, 149, 0, -140, -273], "mean_distance_from_S_to_its_1_nearest_N_Å": [1.845, 1.85, 1.854, 1.857, 1.86]}, "saddle": {"change_in_formation_energy_meV": [247, 121, 0, -117, -228], "mean_distance_from_S_to_its_2_nearest_N_Å": [2.274, 2.296, 2.318, 2.34, 2.361]}, "barrier_eV": [0.754, 0.787, 0.814, 0.838, 0.859]}, "uniaxial_stress_along_[1 0 0]_unless_another_is_named": {"strain_%": [-1.0, 0.0, 1.0], "stress_GPa": [-3.38, 0.0, 3.43], "volume_change_per_unit_strain": 0.46, "lowest_form": {"direction": ["[1 1 0]", null, "[1 0 0]"], "change_in_formation_energy_meV": [29, 0, -54], "mean_distance_from_S_to_its_1_nearest_N_Å": [1.851, 1.854, 1.853]}, "saddle": {"direction": ["[1 0 0]", null, "[1 1 0]"], "change_in_formation_energy_meV": [-44, 0, -137], "mean_distance_from_S_to_its_2_nearest_N_Å": [2.295, 2.318, 2.305]}, "barrier_eV": [0.741, 0.814, 0.731]}}, "run_times": ["r²SCAN relaxation and search for lower states of the perfect supercell, in the DFT code (168 atoms): 95 s on 8 vCPUs (AMD EPYC).", "r²SCAN relaxation and search for lower states, in the DFT code (169 atoms): 169 s on 8 vCPUs (Intel Xeon).", "r²SCAN relaxations and searches for lower states under strain of the perfect supercell, in the DFT code, 4 runs (168 atoms): 158 to 314 s each on 8 vCPUs (AMD EPYC).", "r²SCAN relaxations and searches for lower states under strain, in the DFT code (169 atoms): 628 s on 8 vCPUs (AMD EPYC).", "r²SCAN saddle search and search for lower states, in the DFT code (169 atoms): 578 s on 8 vCPUs (Intel Xeon).", "r²SCAN saddle searches and searches for lower states under strain, in the DFT code (169 atoms): 4,951 s on 8 vCPUs (Intel Xeon).", "HSE06 relaxation and search for lower states of the perfect supercell, in the DFT code (168 atoms): 25 s on one H200.", "HSE06 relaxation and search for lower states, in the DFT code (169 atoms): 2,222 s on 8 vCPUs (Intel Xeon).", "HSE06 saddle search and search for lower states, in the DFT code (169 atoms): 2,179 s on 8 vCPUs (Intel Xeon).", "PBEsol relaxation and search for lower states of the perfect supercell, in the DFT code (168 atoms): 61 s on 8 vCPUs (AMD EPYC).", "PBEsol relaxation and search for lower states, in the DFT code (169 atoms): 119 s on 8 vCPUs (Intel Xeon).", "PBEsol saddle search and search for lower states, in the DFT code (169 atoms): 114 s on 8 vCPUs (Intel Xeon)."]}